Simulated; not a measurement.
{"formula": "MgAl2O4", "space_group": "Pnma", "property": "point defect", "of": {"defect": "interstitial Al"}, "method": {"name": "DD-RSH-CAM supercell at one k-point, with the atoms held where r²SCAN left them after a search in PBEsol, and corrected for its size", "program": "VASP 6.6.1, with our DFT code for the band gap and the permittivities, and pydefect 0.10.1 for the correction", "known_error": "This sort of defect wasn't checked systematically, but donors' levels deeper than 0.1 eV were 0.4 eV from measured ones on average, and anion vacancies' 0.2 eV."}, "notes": ["Charges from +3 to +1 were calculated, in a supercell of 112 atoms whose images lie 10.3 Å apart. There, at one mean-value k-point, away from Γ, VASP relaxed nine defect structures with PBEsol, and then, with r²SCAN, the best at each charge that the defect held. A relaxation stops, often at its first step in the second functional, once it is predicted to gain under 4 meV more in the first or 8 meV in the second, and that gain is counted. One that runs out of steps may have up to 50 meV left. The size correction (after Kumagai and Oba) uses a static permittivity of 12 to 20 by axis.", "Each charge's spin was chosen at a k-point that splits degenerate levels, and in PBEsol unless another came close there, so a higher one may be the true one. Only its likeliest places were calculated, so a lower one may have been missed. Only the nearest neighbours are listed, so longer bonds may be left out.", "The remaining notes are on the crystal's structure and ground state.", "The measured crystal that matches it was made under high pressure, and may be only metastable at normal pressure.", "A real form can lie above another if it is made at high pressure or temperature. DFT can also misrank two forms, as r²SCAN puts rutile above anatase, and hcp Co above bcc.", "The gap in r²SCAN is typically 20 to 30% too narrow, by our tests."], "caution": "Some of these results are doubtful; see the notes after them.", "structure": {"cell": {"a": 8.661, "b": 2.784, "c": 9.932}, "sites": [["Mg", "4c", 0.2451, 0.25, 0.1524], ["Al", "4c", 0.0585, 0.25, 0.3834], ["Al", "4c", 0.0868, 0.25, 0.8967], ["O", "4c", 0.0883, 0.25, 0.5706], ["O", "4c", 0.2992, 0.25, 0.8315], ["O", "4c", 0.3799, 0.25, 0.5292], ["O", "4c", 0.4638, 0.25, 0.2838]], "relaxed_in": "r²SCAN", "starting_structure": "a measured one from the Crystallography Open Database"}, "values": {"host_band_gap_eV": 9.07, "stable_charges": [3, 2, 1, 0], "further_charges_may_be_stable": true, "transition_levels": [{"charges": "+3/+2", "above_valence_band_eV": 5.97, "below_conduction_band_eV": 3.11}, {"charges": "+2/+1", "above_valence_band_eV": 6.95, "below_conduction_band_eV": 2.12}, {"charges": "+1/0", "above_valence_band_eV": 9.05, "below_conduction_band_eV": 0.03, "kind": "shallow donor"}]}, "ground_state": {"method": "r²SCAN", "program": "our DFT code", "energy_above_hull_meV_per_atom": 90, "magnetic_order": "none"}, "notes_on_the_results": {"notes": ["VASP then ran DD-RSH-CAM on three of the defect's structures and on the perfect cell, with the atoms held. Those are the states that were stable in r²SCAN or might become so, and the hybrid hasn't tested any other charge. The valence-band top is the perfect cell's highest level, moved by r²SCAN's step from its k-point to the true top, and the gap of 9.1 eV is DD-RSH-CAM's by our DFT code. DD-RSH-CAM's share of exact exchange falls from 100% at short range to 32% at long range, which is the inverse of the crystal's electronic permittivity, and is half way between at 0.3 Å.", "As the Fermi level rises through the gap, the defect's charge goes from +3 to +2, then +1, then 0. (+3/+2) lies 5.97 eV above the valence-band top and 3.11 eV below the conduction-band bottom. (+2/+1) lies 6.95 eV above the valence-band top and 2.12 eV below the conduction-band bottom. (+1/0) is shallow: no supercell had that charge, and a hydrogen-like model with a calculated band mass of 0.39 free-electron masses binds it by roughly 0.025 eV. No negative state was found to be stable in the gap.", "Counting from the valence-band top, the study from r²SCAN's energies, in HSE06's gap of 7.1 eV, has (+3/+2) at 4.75 eV; (+2/+1) at 5.88 eV; (+1/0) shallow, about 0.025 eV from the conduction-band bottom by a hydrogen-like model. That puts (+3/+2) 2.39 eV and (+2/+1) 1.25 eV below HSE06's conduction-band bottom.", "At a charge of +3, it has 5 O at 1.73 to 1.83 Å, and one Mg atom has moved 0.7 Å away from it. At a charge of +2, with one unpaired electron and 57% of the atoms' spin on one Mg and one Al, it has 5 O at 1.82 to 1.90 Å, and one Mg atom has moved 1.0 Å away from it. At a charge of +1, it has 5 O at 1.89 to 1.98 Å and 1 Mg at 2.22 Å, and one Mg atom has moved 1.1 Å away from it.", "No run was made at a charge of 0, so a deeper state there isn't ruled out. No run was made at a negative charge, since the search stops where PBEsol shows no level of the defect's own for more electrons, so such a state isn't ruled out. No search was made for a distortion that traps its electron on the host's atoms, and one so light is taken to stay free.", "A shallow level's depth isn't the hybrid's own, since the model takes its mass and permittivity from the study in r²SCAN. In our tests on nine oxides of Zn, Cd or main-group metals, DD-RSH-CAM's gap was always wider than the measured one, by 0.7 eV on average. So this gap may be too wide, and levels may lie nearer one edge or both than is given.", "The remaining notes are on the crystal's structure and ground state.", "The crystal lies 90 meV per atom above another structure of this formula, a measured one (COD 9005807) in space group Fd-3m."]}, "run_times": {"this_property": ["Our DFT code, r²SCAN DFPT permittivity and Born charges with their ground state (28 atoms, 40 k-points, further k-points of its own for the field's response): 14 s on 16 vCPUs (AMD EPYC).", "Our DFT code, RPA@r²SCAN dielectric matrix at one q-point with its ground state (28 atoms, 3 k-points, 999 empty bands, 150 eV screening cutoff): 22 s on 16 vCPUs (AMD EPYC).", "Our DFT code, DD-RSH-CAM single point (28 atoms, 24 k-points): 47 s on 16 vCPUs (AMD EPYC).", "Our DFT code, r²SCAN single point (28 atoms, 40 k-points): 9 s on 4 vCPUs (AMD EPYC).", "Our DFT code, HSE06 single point (28 atoms, 24 k-points): 32 s on 16 vCPUs (AMD EPYC).", "Our DFT code, r²SCAN single point with band energies (28 atoms, 108 k-points, bands at 4 k-points): 39 s on 4 vCPUs (Intel Xeon).", "Our DFT code, r²SCAN DFPT Γ-point phonons, permittivity and Born charges with their ground state (28 atoms, 40 k-points, further k-points of its own for the field's response): 45 s on 16 vCPUs (AMD EPYC).", "pydefect, finite-size charge corrections, 15 runs: 2 to 3 s each on 4 vCPUs, summing to 32 s.", "Its runs, timed or not, include those on the perfect crystal, and the semilocal search for the defect's structures."]}}